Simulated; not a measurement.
{"formula": "MgSe", "space_group": "Fm-3m", "property": "quasiparticle band gap", "method": {"name": "G₀W₀ from r²SCAN, without phonons or spin–orbit coupling, but for the values that name the coupling", "program": "dft", "known_error": "In our tests on 44 semiconductors without heavy atoms, none an oxide, G₀W₀ from r²SCAN missed the measured band gap by 0.15 eV on average, and was more often too wide."}, "notes": ["For the gap with spin–orbit coupling, each band edge is moved as the coupling moves it in r²SCAN.", "Excitons absorb light below this gap: by some tens of meV in a covalent semiconductor, by up to several tenths of an eV in an oxide, and by 1 to 4 eV where molecular ions or separate groups, such as NO₂⁻ or VO₄³⁻, hold them.", "The DFT code gives the quasiparticle levels, and our own scripts extrapolate them in plane waves and k-points and interpolate them onto a denser mesh of k-points.", "The remaining notes are on the crystal's structure and ground state.", "A real form can lie above another if it is made at high pressure or temperature. DFT can also misrank two forms, as r²SCAN puts rutile above anatase, and hcp Co above bcc."], "values": {"band_gap_eV": 3.54, "gap_type": "indirect", "valence_top_at": "Γ", "conduction_bottom_at": "X", "least_direct_gap_eV": 4.27, "least_direct_gap_at": "Γ", "numerical_error_eV": 0.06, "quasiparticle_weight_at_valence_top": 0.8, "quasiparticle_weight_at_conduction_bottom": 0.82, "gap_between_the_same_states_in_r²SCAN_eV": 2.48, "gap_between_the_same_states_with_bare_exchange_eV": 8.2, "band_gap_with_spin_orbit_eV": 3.4, "least_direct_gap_with_spin_orbit_eV": 4.14}, "measured": ["Measured on MgSe (zincblende, F-43m): band gap 4.0 eV.", "Measured on MgSe (zinc blende, F-43m): band gap 4.05 eV (300 K)."], "structure": {"cell": {"a": 5.473}, "sites": [["Mg", "4a", 0, 0, 0], ["Se", "4b", 0.5, 0.5, 0.5]], "relaxed_in": "r²SCAN", "starting_structure": "a measured one from the Crystallography Open Database"}, "ground_state": {"method": "r²SCAN", "program": "dft", "energy_above_hull_meV_per_atom": 11, "band_gap_eV": 2.47, "magnetic_order": "none"}, "notes_on_the_results": {"notes": ["On 512 k-points, with the screening and the empty bands cut off at 100 eV, G₀W₀'s gap is an unconverged 3.19 eV. Extrapolating the mesh, from 128 and 512 points, changes that by 0.00 eV. Extrapolating the basis, by runs with harder PAW files and cutoffs of up to 600 eV on a coarser mesh, changes it by +0.35 eV. The numerical error is about ±0.06 eV, mostly from the basis.", "The remaining notes are on the crystal's structure and ground state.", "The crystal lies 11 meV per atom above another structure of this formula, one from the Materials Project in space group P6_3mc."]}, "run_times": {"this_property": ["G₀W₀@r²SCAN quasiparticle energies with their ground state, 7 runs (2 atoms): from 4 s (2×2×2 k-mesh, 106 bands, 100 eV screening cutoff) to 23 s (2×2×2 k-mesh, 1,381 bands, 600 eV screening cutoff) on 4 vCPUs (AMD EPYC), summing to 71 s.", "r²SCAN single point with band energies, 2 runs (2 atoms, 6×6×6 k-mesh): 4 s (bands at 9 k-points) and 4 s (bands at 16 k-points) on 4 vCPUs (AMD EPYC).", "r²SCAN+SOC single point with band energies (2 atoms, 6×6×6 k-mesh, with a search for the band edges over many further k-points): 8 s on 4 vCPUs (AMD EPYC).", "Together these used 5.8 vCPU-minutes."]}}